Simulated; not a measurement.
{"material": "amorphous Si₇₉P₁₅Al₆ oxide", "nominal_atomic_percent": {"Al": 1.97, "O": 67.16, "P": 4.93, "Si": 25.94}, "how_its_cells_were_made": "The learned potential PET-MAD-S 1.6 cooled 6 melts of about 99 atoms (starting temperature 4200 to 4500 K) at 93 to 99 K/ps, with its pressure corrected to DFT's, to 45% of their starting temperature, and then to 300 K in a few ps. VASP, in r²SCAN+rVV10 without spin, then relaxed each glass's atoms and volume at 0 K. Springs kept the hot anions from pairing. So fast a quench leaves more disorder than a real glass has, and the composition may really crystallise or unmix.", "cell": "Number 6 of 6. One cell's values scatter about the glass's.", "atoms_in_the_cell": {"Al": 1, "O": 66, "P": 5, "Si": 26}, "structure": {"method": "A learned potential's quench, last relaxed in r²SCAN+rVV10 by our DFT code.", "cubic_cell_side_angstrom": 10.906, "positions_angstrom": {"Al": [[8.79, 5.83, 4.32]], "O": [[7.09, 3.43, 1.33], [4.52, 5.35, 9.67], [3.26, 6.95, 5.21], [5.48, 0.06, 4.68], [10.67, 0.04, 6.51], [9.43, 1.81, 4.9], [0.66, 2.5, 6.15], [7.97, 7.23, 7.56], [4.44, 4.64, 3.18], [4.62, 10.56, 1.59], [6.88, 6.02, 1.95], [3.23, 9.13, 3.42], [7.34, 8.52, 2.88], [2.4, 2.98, 9.9], [4.49, 4.85, 6.48], [7.44, 1.9, 8.95], [0.62, 7.78, 4.02], [8.78, 1.65, 2.39], [8.99, 2.02, 0.05], [2.49, 6.69, 10.46], [6.94, 2.12, 4.17], [9.01, 4.98, 0.73], [8.14, 10.66, 4.04], [2.86, 6.79, 2.36], [4.6, 2.92, 8.33], [9.47, 6.66, 2.89], [6.7, 0.93, 0.86], [5.85, 9.92, 10.24], [0.19, 4.5, 10.4], [4.67, 10.52, 7.04], [0.97, 1.79, 3.63], [7.09, 7.52, 10.01], [9.26, 0.31, 9.03], [7.35, 6.52, 5.1], [9.08, 2.17, 7.31], [9.88, 9.18, 2.55], [2.84, 1.04, 8.23], [0.67, 2.24, 0.87], [2.64, 3.1, 2.1], [2.68, 8.95, 0.85], [2.21, 0.35, 1.97], [0.59, 7.37, 1.29], [9.44, 6.25, 9.57], [4.88, 2.37, 5.79], [4.42, 2.08, 3.29], [6.82, 9.11, 6.1], [9.19, 8.52, 4.96], [4.47, 7.9, 9.55], [10.07, 6.07, 5.49], [4.41, 1.27, 10.38], [7.04, 0.77, 6.71], [9.21, 8.82, 9.27], [10.87, 2.19, 9.21], [5.16, 7.36, 3.57], [8.4, 4.4, 3.39], [5.42, 7.2, 6.82], [2.18, 9.77, 6.91], [8.95, 3.84, 9.29], [2.7, 3.43, 4.58], [5.48, 7.96, 1.08], [0.15, 8.26, 6.68], [0.45, 9.85, 8.79], [6.82, 3.33, 6.99], [2.71, 0.97, 5.56], [10.41, 10.2, 0.19], [3.12, 6.61, 7.94]], "P": [[3.7, 6.53, 9.43], [9.58, 4.86, 10.23], [3.61, 3.45, 3.27], [10.07, 10.06, 9.69], [7.49, 2.03, 7.46]], "Si": [[0.6, 9.7, 7.19], [3.14, 0.15, 6.92], [10.51, 7.6, 5.31], [5.37, 0.24, 0.29], [10.62, 7.72, 2.62], [4.04, 6.42, 6.55], [1.58, 1.8, 2.11], [1.76, 2.15, 5.0], [9.21, 2.0, 9.38], [7.84, 2.01, 1.13], [5.12, 3.47, 6.93], [6.94, 7.47, 6.31], [5.99, 10.45, 6.13], [0.85, 2.94, 10.32], [3.56, 7.52, 3.67], [6.26, 7.43, 2.41], [3.58, 2.06, 9.25], [8.63, 9.2, 3.58], [3.18, 9.97, 2.01], [7.84, 4.73, 1.94], [8.4, 7.45, 9.08], [8.33, 1.33, 3.86], [5.45, 1.66, 4.46], [10.25, 1.57, 6.23], [5.76, 8.32, 10.45], [2.18, 7.42, 1.01]]}}, "density": {"method": "The volume that VASP's r²SCAN+rVV10 gave after the learned potential's quench.", "known_error": "It was 4% from the measured density (root mean square) in 45 oxide glasses and dense films.", "g_per_cm3": 2.52}, "thermal_conductivity": {"method": "Calculated by the harmonic theory of Allen and Feldman, in r²SCAN+rVV10 without spin, by our plane-wave PAW DFT code. That relaxed the cell's atoms again at its volume, to 0.003 eV/Å, and found its force constants by perturbation theory, at 500 eV and Γ. They were interpolated to 4×4×4 wavevectors, with the long-ranged forces of the Born charges. A mode's diffusivity sums its couplings to the others by the heat flux, and we gave that sum's delta function a Gaussian's standard deviation of 1.6 meV, which is four spacings of the lower half of the modes. The modes have Bose–Einstein statistics, and the structure is frozen at every temperature. Anharmonicity, the long free paths of sound waves, any electrons' heat and a film's interfaces are left out.", "known_error": "It usually reads low, and it failed its check on films. For about 55 bulk oxide glasses at room temperature, it gave a median 0.8 of the measured value, and 0.65 to 1.1 for eight in ten. About a quarter of those were measured as diffusivities, which we multiplied by our own heat capacities. For 19 oxide and nitride films the median was 0.8 too, but that range was 0.5 to 1.6, and it predicted the changes between one laboratory's films no better than assuming none. In–Zn and In–Ga–Zn oxides read 0.45 to 0.75, and no oxide of Hf or Zr could be checked. Other temperatures are nearly unchecked, and the cold values can be much lower still, as Si₃N₄'s was at 100 K.", "at_300_k_w_per_m_k": 0.924, "along_x_y_and_z_at_300_k_w_per_m_k": [0.923, 0.93, 0.92], "by_temperature_w_per_m_k": {"100 K": 0.442, "150 K": 0.628, "200 K": 0.758, "250 K": 0.853, "300 K": 0.924, "400 K": 1.02, "500 K": 1.09, "600 K": 1.13}}, "dielectric_response": {"method": "Perturbation theory in r²SCAN+rVV10 by our DFT code, on a shifted 2×2×2 mesh, with the ions' part from the harmonic modes at Γ. One soft mode can dominate that part in a cell.", "known_error": "These weren't themselves checked against measurements. In 356 oxide cells both constants were a median 2% above those of a method in VASP, whose static constant erred by about 25% against measured oxides. That one was 1.6 to 1.8 times too high for five of nine films with much La or Zr, and only 0.4 to 0.6 of the four highest measured constants, those of Nb₂O₅, SrTa₂O₆, LaLuO₃ and a bismuth borate.", "electronic_dielectric_constant": 2.32, "static_dielectric_constant": 4.58, "mean_born_charges_e": {"Al": 2.54, "O": -1.61, "P": 3.46, "Si": 3.31}}, "run_times": ["r²SCAN+rVV10 relaxation, perturbation theory with a field and Allen–Feldman sums in our DFT code (98 atoms): 362 s on 16 vCPUs (AMD EPYC)."]}